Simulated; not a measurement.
{"defect": "a vacancy of O", "passivant": "F", "place": "2.5 Å into the amorphous InGaZnO₄ from interface 2, amorphous InGaZnO₄ over amorphous Al₂O₃", "stack": "amorphous Al₂O₃ on amorphous InGaZnO₄", "series": ["the passivants of one O vacancy (at O76, a vacancy of O) in a stack of amorphous Al₂O₃ on amorphous InGaZnO₄, by the passivant", "F at the O vacancy of amorphous InGaZnO₄ in a stack of amorphous Al₂O₃ on amorphous InGaZnO₄, by its depth at interface 2, amorphous InGaZnO₄ over amorphous Al₂O₃"], "model": "The clean cell has 270 atoms and is 11.0 × 11.0 Å in the plane. It repeats 14 Å of amorphous InGaZnO₄ and 11 Å of amorphous Al₂O₃, with no vacuum. The periodic stack has 14 Å of amorphous InGaZnO₄ and 11 Å of amorphous Al₂O₃, with two abrupt interfaces and no hydrogen. Both glasses were melted and quenched together, with walls to keep their cations from mixing, on the learned potential NEP89, and then annealed on the learned potential PET-MAD, while a restraint kept the layers from polarising along the normal. This one was chosen from 8 that r²SCAN relaxed, by their energies, gaps, built-in fields and odd coordinations. r²SCAN aged it by keeping whichever of 630 local disturbances lowered it, and relaxed its atoms and its period at a fixed area. The disorder of so small a cell leaves a built-in field of about 0.4 V/nm in the amorphous InGaZnO₄, in r²SCAN. It is one model of many possible local structures.", "method": "Plane-wave PAW DFT in our DFT code, with waves that fade out about a cutoff of 510 eV and end at 561, the one k-point (¼, ¼, ¼) and 0.01 eV of Gaussian smearing. The meta-GGA r²SCAN and the screened hybrid HSE06 each relaxed all the atoms, at a fixed lattice. The learned potential PET-MAD, which knows no charge, relaxed 58 starts of the bare defect and 46 with the passivant, and proposed their forms. Rough neutral single points, and then the relaxed states' orbitals, suggested which charges could be stable with the Fermi level between about -0.1 and 2.9 eV on HSE06's scale below. No charge past ±4 was tried, nor past ±2 in a cell that differs from the clean one only by an O atom or an added H. r²SCAN relaxed the likeliest forms, and any that were built by rule, with the charge +2, +1, 0 or −1 when bare and +1 or 0 with the passivant. In each charge that the bare defect or the passivated one held, it also relaxed any new form among the lowest two that another learned potential found from those forms and 32 or more distortions. For the bare and the passivated defect that search had two rounds, whose starts and forms are counted together, repeats included. The second had more and other distortions, and handed up to twice as many forms to r²SCAN. In the end, in the model of the images, one Gaussian and its dipole were replaced, unless that gave a lower energy, by three Gaussian charges of either sign, at the defect's centre and 4 Å above and below it, which add up to its own and are fitted to the far atoms' potential. The forms were then ranked again. HSE06 relaxed the lowest of them, and further starts. Each charge's lowest state was then solved again with a free spin and a search for lower electronic states. A charge counts only if it stays at the defect, and its periodic images are removed by this study's own solution of Komsa and Pasquarello's model for layered dielectrics. The single points are only of the charges that HSE06 holds. So small a cell can't show a shallow level. A layer's band edges are calculated apart, in the same functional on a k-mesh, and lined up by the potential at its inner atoms. They are the bulk material's, and lack a thin layer's confinement, though a monolayer's are those of the lone sheet. A crystal's have r²SCAN's shift from spin–orbit coupling, which nothing else has, and a glass's lie in the tails of its bands. No energy has vibrations or temperature.", "known_errors": "Against 10 measured activation energies of H₂'s reaction with dangling bonds and of the H's loss, with zero-point terms, HSE06 was 0.35 eV off on average (16% of their size). That missed our marks, but beat predicting no change between like cases. The others' mean misses were: HISS 0.36 eV (17%), r²SCAN 0.39 eV (18%). At the Si and Ge of a channel, its barriers counted from H₂ in the gas were on average 0.33 eV too low (21%), and its energies to free an H atom 0.48 eV too high (18%). Some of the measured barriers count from H₂ dissolved in the oxide, which could move that first error by 0.1 eV (6%) either way. Those are all in Si, SiGe, SiC or SiO₂, and no other material's, passivant's or step's energy was checked. r²SCAN's anharmonic X–H stretches were on average 2.6% from 12 measured ones, some of them on free surfaces. That failed our check, as it did no better between like cases than predicting no change. Against 10 measured levels of dangling bonds at Si and SiC under SiO₂, HSE06 was 0.58 eV off on average (28% of the gap). That failed our check, as it did no better between like cases than predicting no change. On Si its +1/0 levels were on average 0.31 eV too low (28%), and its 0/−1 levels 0.13 eV too high (12%). On SiC those of a C adatom over a second-layer C, which may not be the measured centre, were 2.01 eV too high (62%). Against 46 measured levels of main-group defects in bulk crystals, placed in the middle of such stacks' channels, HSE06 gave a value for 43, and was 0.13 eV off on average (7% of the gap). That missed our marks, but beat predicting no change between like cases. Against 24 measured levels of transition metals placed likewise, HSE06 was 0.18 eV off on average (13% of the gap). That passed our check. Against 9 measured levels in insulators, which are less surely assigned, HSE06 gave a value for 7, and was 0.54 eV off on average (8% of the insulator's calculated gap), mostly too low. That missed our marks, but beat predicting no change between like cases. Against 36 measured valence offsets at insulators, HSE06 was 0.73 eV off on average (36% of their size), mostly too low. That missed our marks, but beat predicting no change between like cases. HSE06's isotropic hyperfine couplings were a median of 22% from 9 measured ones. That missed our marks, but beat predicting no change between like cases. This stack's HSE06 barrier for holes from amorphous InGaZnO₄ into amorphous Al₂O₃, as a mean over its interfaces, is 1.21 eV (127%) under one laboratory's measurement, and has the opposite sign, so which side's band edge is the higher is probably wrong here. A 4×4 k-mesh moved r²SCAN's formation energies of seven defects by up to 0.03 eV (about 1%) in a stack on Si that is 12 Å wide, and a Si vacancy's by 0.18 eV (about 5%) in one of 11 Å. The search for forms had one round unless the method says two, and it can miss a lower one, above all in a glass. After one round, a harder search put some charge over 0.1 eV lower in r²SCAN in 18 of 70 random defects, by 0.55 eV on average (19% of those formation energies) and up to 1.3. After two, a third round did so in 8 of 50 others, by 0.47 eV on average (23% of those formation energies) and up to 1.0. A state with fewer than two unpaired electrons had our DFT code's light search for lower electronic states, and its standard one lowered none of 180 such states. In 139 defects, VASP's r²SCAN levels on the same structures differed by 0.02 eV on average (0.8% of the first layer's HSE06 gap). In 73 cases drawn at random, a wider search from another seed found a passivated form over 0.1 eV lower in r²SCAN for 21, by up to 3.44 eV (74% of its binding energy). In 69 cases, VASP's r²SCAN binding energy on the same structures differed by 0.03 eV on average (0.5%).", "notes": ["The lone interstitial: In HSE06's charge −1 it brings the new bonds Ga6–O258, In21–O75, In23–O237, In30–O237, In33–F271, In36–F271, Zn41–O237, Zn54–O75, Zn56–O224, Zn56–F271 and O82–Al176. Charge +1 is lower in part of the gap, with holes in a new bond between two of the stack's anions beside the F. At the valence edge only the ion is used, since such a glass can trap holes in that way by itself. In HSE06's charge −1 the stack has rebonded well beyond the defect, and an atom over 5 Å away has moved by over 1 Å. Its energy and levels include that rearrangement.", "In HSE06 the valence band of amorphous Al₂O₃ reaches into the gap of amorphous InGaZnO₄, to 0.11 eV, so a level or a Fermi level under that lies in that band.", "Bare: In r²SCAN charge +2 lies 2.48 eV lower, by its relaxation alone, once the defect has moved to a site nearby, which isn't counted here.", "Bare: In r²SCAN charge +1 lies 0.47 eV lower, by its relaxation alone, once the defect has moved to a site nearby, which isn't counted here.", "Bare: In charge +1 the atoms ended in different forms in HSE06 and r²SCAN, so part of their difference is one of structure.", "Bare: No vacancy was annealed. An ionic glass can close up around an ionised one, so charge +2 may reach lower forms, which would raise its levels. In two bulk cells of amorphous IGZO, anneals gained 0.5 to 0.9 eV, though much of that may have been the glass's own ageing.", "Bare: A level within about 1 eV of an edge of amorphous InGaZnO₄ may be that of a carrier which the glass traps by itself, beside the defect.", "Bare: At a level outside the gap of amorphous InGaZnO₄, one of the two charges would in time give its carrier to those bands. It stays at the defect here, since this thin cell's gap is wider or its own atoms hold it.", "With the passivant: Other charges were tried only in r²SCAN, which gave none that HSE06 took up. This cell can't show a shallow level.", "Bare: In HSE06's charge 0 the atoms that have moved or rebonded reach nearly or right across the cell, so that form may need its own periodic images."], "conventions": "Edges, levels and orbitals count from each functional's own valence edge of amorphous InGaZnO₄, where that layer comes nearest to the bare defect, though a lone interstitial inside that layer counts from the edge at its own place. A built-in field makes that edge vary with depth, which moves any energy that changes the charge. A binding energy is what it takes to remove the passivant, and a reaction energy is negative where passivation gives energy off. An energy at an edge or at mid-gap has the Fermi level there in amorphous InGaZnO₄, and each defect in its lowest held charge. Atoms keep their numbers in the clean stack, added ones follow those, and z runs across the layers. Each near atom is at its periodic image nearest the defect, so a bond may cross the cell's edge. An IAO charge is an atom's charge in our DFT code's intrinsic atomic orbitals.", "band_edges_eV": {"HSE06": {"amorphous InGaZnO₄": {"valence": 0.0, "conduction": 2.62}, "amorphous Al₂O₃": {"valence": 0.11, "conduction": 5.54}}, "HISS": {"amorphous InGaZnO₄": {"valence": 0.0, "conduction": 3.55}, "amorphous Al₂O₃": {"valence": 0.04, "conduction": 6.54}}, "TASK": {"amorphous InGaZnO₄": {"valence": 0.0, "conduction": 2.47}, "amorphous Al₂O₃": {"valence": 0.0, "conduction": 6.12}}, "r²SCAN": {"amorphous InGaZnO₄": {"valence": 0.0, "conduction": 1.51}, "amorphous Al₂O₃": {"valence": 0.07, "conduction": 4.45}}}, "binding_energy_eV": {"against a free F atom": {"with both in charge +1": {"HSE06": 5.99, "HISS": 6.27, "r²SCAN": 6.2}, "at the valence edge": {"HSE06": 2.93, "HISS": 2.42, "r²SCAN": 4.15}, "at mid-gap": {"HSE06": 4.24, "HISS": 4.19, "r²SCAN": 4.9}, "at the conduction edge": {"HSE06": 4.48, "HISS": 4.18, "r²SCAN": 5.15}}, "against interstitial F, as found at one place 6.3 Å into the amorphous InGaZnO₄": {"at the valence edge, with that as the fluoride ion": {"HSE06": 2.05, "r²SCAN": 1.95}, "at mid-gap, with that as the fluoride ion": {"HSE06": 2.05, "r²SCAN": 1.95}, "at the conduction edge, with that as the fluoride ion": {"HSE06": 0.98, "r²SCAN": 1.45}, "at mid-gap, with that in its lowest charge, which in HSE06 is +1": {"HSE06": 1.92, "r²SCAN": 1.95}}}, "reaction_energy_at_mid-gap_eV": {"exchanging atoms with F₂ molecules": {"HSE06": -3.46, "HISS": -3.55, "r²SCAN": -4.05}, "from HF, giving off 1/2 H₂": {"HSE06": -0.56, "HISS": -0.51, "r²SCAN": -1.23}}, "effect on the gap of amorphous InGaZnO₄": {"bare, it has a deep level in the gap; with the passivant, it has the charge +1 across the gap, as a fixed charge or an ionised donor": ["HSE06", "HISS", "r²SCAN"]}, "lowest_held_charges_as_the_Fermi_level_rises_through_that_gap": {"bare": {"HSE06": ["+2", "0"], "HISS": ["+2", "0"], "TASK": ["+2", "0"], "r²SCAN": ["+2", "0"]}, "passivated": {"HSE06": ["+1"], "HISS": ["+1"], "r²SCAN": ["+1"]}}, "charge_transition_levels_eV": {"bare": {"+2/+1, which are never the lowest together in HSE06": {"HSE06": 3.06, "HISS": 3.86, "TASK": 2.22, "r²SCAN": 2.05}, "+2/0": {"HSE06": 2.09, "HISS": 2.65, "TASK": 1.46, "r²SCAN": 1.26}, "+1/0, which are never the lowest together in HSE06": {"HSE06": 1.12, "HISS": 1.45, "TASK": 0.71, "r²SCAN": 0.46}}, "passivated": "No deep level was found."}, "agreement_of_the_functionals": {"spread_of_the_binding_energy_at_mid-gap": "0.71 eV, or 17% of HSE06's binding energy", "all_give_the_reaction_with_the_elements_one_sign": true, "all_give_one_effect_on_the_gap": true}, "bare_at_mid-gap_in_HSE06": [{"charge": "+2", "net_spin_moment_mu_B": 0, "atoms": [{"atom": "Ga20", "bonds_angstrom": {"O265": 1.81, "O87": 1.827, "O63": 1.885, "O91": 1.906}, "bond_angles_degrees": [91.3, 96.2, 114.8, 115.6, 116.9, 117.6], "iao_charge": 1.01, "iao_charge_in_the_clean_stack": 1.04}, {"atom": "Zn48", "bonds_angstrom": {"O93": 1.961, "O247": 1.99, "O67": 2.029, "O87": 2.116}, "bond_angles_degrees": [91.7, 95.1, 95.2, 111.9, 119.2, 137.1], "iao_charge": 1.51, "iao_charge_in_the_clean_stack": 1.52}, {"atom": "In28", "bonds_angstrom": {"O114": 2.003, "O94": 2.092, "O77": 2.161, "O99": 2.26, "O214": 2.276}, "iao_charge": 1.27, "iao_charge_in_the_clean_stack": 1.26}, {"atom": "In26", "bonds_angstrom": {"O80": 2.033, "O93": 2.066, "O69": 2.1, "O198": 2.183, "O87": 2.433, "O214": 2.446}, "iao_charge": 1.21, "iao_charge_in_the_clean_stack": 1.21}, {"atom": "Ga9", "bonds_angstrom": {"O128": 1.817, "O89": 1.865, "O93": 1.906, "O97": 1.947}, "bond_angles_degrees": [94.1, 95.8, 99.6, 106.9, 120.1, 142.7], "iao_charge": 1.12, "iao_charge_in_the_clean_stack": 1.07}, {"atom": "O92", "bonds_angstrom": {"Al187": 1.732, "Al143": 1.838, "Zn46": 1.981}, "bond_angles_degrees": [94.2, 119.7, 132.9], "iao_charge": -1.0, "iao_charge_in_the_clean_stack": -0.93}, {"atom": "In35", "bonds_angstrom": {"O231": 2.064, "O109": 2.077, "O126": 2.109, "O65": 2.124, "O256": 2.146}, "iao_charge": 1.21, "iao_charge_in_the_clean_stack": 1.18}, {"atom": "O91", "bonds_angstrom": {"Ga20": 1.906, "Zn42": 1.914, "Zn52": 1.989, "In24": 2.354}, "bond_angles_degrees": [82.3, 87.7, 103.7, 107.7, 143.5, 145.6], "iao_charge": -1.07, "iao_charge_in_the_clean_stack": -1.11}], "distances_across_the_defect_angstrom": {"Zn48–In26": 3.03, "Ga20–Zn48": 3.36, "Ga20–In26": 3.87, "In28–In26": 4.07, "Ga20–In28": 4.95, "Zn48–In28": 5.0}, "new_bonds_angstrom": {"Ga1–O265": 2.14, "Ga20–O91": 1.91, "In26–O87": 2.43, "In28–O99": 2.26, "Zn42–O195": 2.11, "Zn48–O67": 2.03, "Zn48–O87": 2.12, "Zn57–O247": 2.2, "Al146–O213": 2.07, "Al165–O269": 2.07}, "broken_bonds_angstrom": {"Ga9–O92": 2.78, "In35–O91": 3.4, "Zn42–O87": 3.32, "Zn48–O121": 3.05, "O89–Al143": 2.71, "O99–Al152": 3.14, "Al162–O269": 2.55}, "largest_move_of_a_host_atom_angstrom": {"within 5 Å": 1.01, "beyond": 0.72}, "included_correction_for_periodic_images_eV": 0.43}], "passivated_in_HSE06": [{"charge": "+1", "net_spin_moment_mu_B": 0, "atoms": [{"atom": "F271", "bonds_angstrom": {"Ga20": 1.906, "In28": 2.309}, "bond_angles_degrees": [124.1], "iao_charge": -0.51}], "new_bonds_angstrom": {"Ga20–F271": 1.91, "In28–F271": 2.31}, "largest_move_of_a_host_atom_angstrom": {"within 5 Å": 0.28, "beyond": 0.11}, "included_correction_for_periodic_images_eV": 0.08, "near_atoms_angstrom": {"F271": [0.0, 0.0, 0.0], "Ga20": [1.2, 0.26, 1.46], "In28": [-0.24, 1.48, -1.76], "Zn48": [-1.32, -2.2, 0.44], "In26": [1.37, -1.68, -1.47], "O87": [2.33, -1.09, 1.04], "O93": [-0.63, -2.34, -1.39], "O63": [1.8, 1.94, 0.91], "O77": [-0.82, 2.76, -0.16], "O214": [0.59, -0.09, -2.99], "O67": [-1.74, -0.96, 2.32], "O80": [2.71, -0.07, -1.49], "O265": [0.96, 0.32, 3.22], "Zn49": [2.82, 1.86, -0.78], "Ga15": [0.73, 3.48, 0.49], "O94": [1.67, 2.14, -2.41], "O114": [-2.13, 1.71, -2.42]}}], "higher_forms_with_the_passivant": {"charge +1": {"r²SCAN": [{"eV_higher": 0.1, "net_spin_moment_mu_B": 0, "new_bonds_angstrom": {"Ga1–O265": 2.16, "Ga20–F271": 1.81, "In28–O93": 2.17, "Al187–O249": 1.9}, "broken_bonds_angstrom": {"Ga9–O93": 3.64, "Ga17–O131": 2.79, "O89–Al143": 2.6, "O97–Al187": 2.7}}, {"eV_higher": 0.22, "net_spin_moment_mu_B": 0, "new_bonds_angstrom": {"Ga1–O265": 2.17, "Ga20–O91": 2.0, "In26–F271": 2.34, "In28–F271": 2.14}, "broken_bonds_angstrom": {"In35–O91": 3.28}}]}}, "charges_tried_and_not_held_with_the_passivant": {"r²SCAN": {"0": "an electron lay in the stack's own empty states, wholly or in part"}}, "binding_energy_in_a_second_code_eV": {"about": "r²SCAN single points on the same structures, against a free F atom, with both cells in charge +1 and no correction for their images.", "VASP 6.6.1": 6.12, "our DFT code": 6.17}, "run_times": ["r²SCAN relaxation in our DFT code, 61 runs (269 to 271 atoms): 71 to 587 s each on 16 vCPUs (AMD EPYC, Intel Xeon).", "search of the defect's forms with the learned potential PET-MAD, 6 runs (269 to 271 atoms): 138 to 718 s each on 16 vCPUs (AMD EPYC, Intel Xeon).", "r²SCAN single point with a search for lower states in our DFT code, 9 runs (269 to 271 atoms): 131 to 397 s each on 16 vCPUs (AMD EPYC, Intel Xeon).", "r²SCAN rough single points on the proposed forms in our DFT code, 14 runs (269 to 271 atoms): 21 to 186 s each on 16 vCPUs (AMD EPYC).", "relaxations with a learned potential, and not DFT, 12 runs (269 to 271 atoms): 4 to 23 s each on one shared H100.", "HSE06 relaxation in our DFT code, 3 runs (270 to 271 atoms): 19 to 38 s each on one H200.", "HSE06 single point with a search for lower states in our DFT code, 6 runs (269 to 271 atoms): 34 to 43 s each on one H200.", "HSE06 relaxation in our DFT code, 4 runs (269 to 271 atoms): 305 to 524 s each on 16 vCPUs (AMD EPYC).", "HSE06 relaxation in our DFT code (269 atoms): 909 s on 32 vCPUs (AMD EPYC).", "HSE06 relaxation in our DFT code, 6 runs (269 to 271 atoms): 16 to 49 s each on one H100.", "HSE06 single point with a search for lower states in our DFT code (269 atoms): 51 s on one H100.", "HSE06 single point with a search for lower states in our DFT code (270 atoms): 837 s on 32 vCPUs (AMD EPYC).", "HISS single point with a search for lower states in our DFT code, 2 runs (269 atoms): 60 to 74 s each on one H200.", "HISS single point with a search for lower states in our DFT code, 2 runs (269 to 270 atoms): 55 to 63 s each on one H100.", "TASK single point with a search for lower states in our DFT code, 4 runs (269 to 270 atoms): 129 to 204 s each on 16 vCPUs (AMD EPYC).", "HISS single point with a search for lower states in our DFT code (270 atoms): 1,641 s on 32 vCPUs (AMD EPYC 9755)."]}